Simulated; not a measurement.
{"formula": "La2Pd4Ge3Si", "space_group": "P-4m2", "property": "Bader charges", "method": {"name": "r²SCAN, with Bader's analysis of the density", "program": "our DFT code", "known_error": "In our tests on over 100 crystals, our DFT code's and VASP's mean charges of an element differed by 0.01 e in the median, and by about 0.3 e at most, in perchlorates, where our DFT code's match a calculation with all the electrons."}, "notes": ["Sites are numbered by element in the order of the structure's list, and are given only where an element's atoms differ by 0.05 e or more.", "A Bader charge is not an oxidation state: in a salt it's usually smaller, and in an alloy it also counts how the atoms share the space.", "Our own script averages the atoms' charges, and gives any maximum of the density on a bond between two like atoms of a non-metal or metalloid to those atoms.", "Electrons between the atoms, as in an electride, count as an atom's unless the density has a maximum there."], "values": {"mean_charges_e": {"La": 1.6, "Pd": -0.79, "Ge": -0.08, "Si": 0.17}, "charges_of_unlike_sites_e": {"Pd1": -0.61, "Pd2": -0.61, "Pd3": -0.96, "Ge1": 0.02, "Ge2": -0.12}, "mean_basin_volumes_Å3": {"La": 21.4, "Pd": 20.1, "Ge": 17.6, "Si": 15.9}}, "structure": {"cell": {"a": 4.378, "c": 10.016}, "sites": [["La", "2g", 0, 0.5, 0.2548], ["Pd", "1a", 0, 0, 0], ["Pd", "1b", 0.5, 0.5, 0], ["Pd", "2g", 0, 0.5, 0.6179], ["Ge", "1c", 0.5, 0.5, 0.5], ["Ge", "2g", 0, 0.5, 0.8701], ["Si", "1d", 0, 0, 0.5]], "relaxed_in": "r²SCAN", "starting_structure": "a calculated one from the Alexandria database"}, "ground_state": {"method": "r²SCAN", "program": "our DFT code", "energy_above_hull_meV_per_atom": 15, "magnetic_order": "none"}, "run_times": {"this_property": ["Our DFT code, r²SCAN single point with Bader charges (10 atoms, 486 k-points): 48 s on 4 vCPUs (AMD EPYC)."]}}